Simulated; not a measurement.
{"material": "amorphous SiO₂/largely crystalline HfO₂ with an oxide layer of 75% Sc and 25% Al", "family": "dipole layers between amorphous silica and largely crystalline hafnia", "design": {"dopant": "Sc", "codopant": "Al", "share": 25}, "added_cations_1e14_per_cm2": {"Al": 1.81, "Sc": 5.44}, "method": "Learned potentials made this structure. NEP89 quenched the two films, and PET-MAD relaxed them, and then, with every mass set to 25 u, melted the middle of the stack at 5000 K, held it at 3200 K for 4.5 ps, cooled it to 1400 K in 9 ps and then to 100 K, and relaxed it. r²SCAN at 500 eV (PAW, Γ point, dipole correction) then relaxed it for up to 12 steps, towards 0.12 eV/Å. Atoms tagged 0 stayed where the potentials put them, and those tagged 2 moved as one body. The undoped stacks' and crystalline oxides' values were calculated beforehand in the DFT code, with the same PAW files. A threshold shift is the vacuum step of a blank, which is the same stack with a layer of HfO₂, less this stack's.", "check_against_measurements": "This method missed its check: for six elements, differences between mean shifts were 0.32 V off, where 0.25 was allowed and predicting no change gives 0.44. That supports a large change's direction, and not its size. The other quantities are unchecked. Measured with Al alone, in other stacks: +40 mV for each 10¹⁴/cm² (Suarez-Segovia et al., IEEE Electron Device Letters), and +0.12 V for 0.56 nm of its oxide (Zheng et al., IEEE Transactions on Electron Devices, 2022). Measured with Sc alone, in other stacks: −0.05 V for a whole film of its oxide, with fixed charge taken out (Adachi et al., ECS Transactions 11(4), 157, 2007).", "limits": "There is no silicon channel, gate metal or fixed charge, and the layer was put at the interface by hand. The potentials have no explicit long-range electrostatics. PET-MAD's energies favour large dipoles more than r²SCAN's do, so it probably exaggerates differences between layers. The slab's free faces can set its gap. The melt's height is fixed by an assumed volume for each oxide, which the added thickness mostly repeats.", "note": "This is one small glass. Its step scatters from glass to glass by 0.6 to 1.2 V, depending on the layer, so only the mean of many is a prediction. A state's shares are as the DFT code divides it among the atoms, and another division would give other shares.", "zero_of_the_shifts": "The blank only adds HfO₂ to HfO₂, which should shift nothing, yet its vacuum step lies 0.26 ± 0.05 V from that of the stack with no layer, for an unknown cause. So the zero of these shifts is unsure by about that much, and those from the blank were mostly more negative than the measured ones. This layer's mean shift is negative from the blank and positive from the stack with no layer, so the calculation doesn't show which way it moves a threshold.", "threshold_shift_of_all_cells_V": {"mean": -0.063, "standard_error": 0.067, "cells": 127, "mean_from_the_stack_with_no_layer": 0.198}, "r2SCAN": {"vacuum_step_hafnia_less_silica_eV": -1.644, "slab_gap_eV": 3.806, "highest_filled_state_shares": {"O": 0.96, "Si": 0.02, "Hf": 0.0, "Al": 0.0, "Sc": 0.01}, "lowest_empty_state_shares": {"O": 0.41, "Si": 0.0, "Hf": 0.58, "Al": 0.0, "Sc": 0.01}, "threshold_shift_V": 0.051, "largest_force_left_eV_per_angstrom": 0.098, "dopants": {"Al": {"effective_coordination_number": 3.94, "oxygen_bond_angstrom": 1.745, "share_of_its_oxygens_on_Si": 0.38, "share_of_its_oxygens_on_Hf": 0.25}, "Sc": {"effective_coordination_number": 4.53, "oxygen_bond_angstrom": 2.064, "share_of_its_oxygens_on_Si": 0.61, "share_of_its_oxygens_on_Hf": 0.39}}, "Si_O_Si_bridges": 39, "oxygens_on_one_Si": 18, "O_O_bonds": 0}, "structure_from_the_learned_potentials": {"cell_angstrom": [10.5, 10.5, 29.0], "elements": "O O O Si O O Si O O Si Si Si O O Si Si O Si O Si O Si Si Si O O Si O Si O O O Si Si O O Si O O Si O O Si O O O O O O O O O O Si O Si Si O O Si O O O O O O O O Si O O O O O O O Hf Hf Hf Hf Hf Hf O Hf O Hf O O O O Hf O Hf O O O Hf O O Hf O O O O O O Hf Hf O O O O Hf Hf O O O O O O O O O O Hf O O O O O Hf Hf Hf Hf O Hf O Hf O O O O O Hf Al O Sc O O O O Sc Sc Sc Al Sc O O O Sc O O O O", "tags": "10010000100000111011110111110010001010000100001011110011000110000111010121122221211111121222112222112211111121212121211121222121221122221212122111111111111111111111", "positions_angstrom": [[9.754, 5.968, 11.986], [1.394, 6.51, 7.694], [8.62, 4.161, 5.436], [0.558, 6.457, 11.138], [8.257, 10.079, 8.976], [5.277, 7.773, 5.908], [3.845, 8.242, 6.476], [9.301, 0.424, 6.874], [4.934, 8.45, 10.335], [4.896, 7.31, 9.187], [1.675, 0.043, 9.062], [8.517, 4.153, 8.564], [9.757, 8.275, 7.608], [2.667, 0.768, 8.025], [8.583, 10.052, 10.649], [6.342, 1.51, 11.377], [5.061, 3.896, 14.537], [6.628, 7.547, 6.762], [4.375, 5.91, 9.807], [10.352, 0.157, 13.135], [3.869, 2.361, 9.99], [7.429, 7.877, 12.405], [4.367, 3.67, 6.479], [4.889, 9.279, 11.707], [9.952, 10.365, 11.537], [1.498, 5.098, 10.983], [8.326, 5.236, 11.542], [9.229, 5.327, 14.894], [2.022, 5.938, 6.311], [6.277, 7.185, 8.329], [8.104, 8.578, 11.085], [3.202, 4.806, 6.344], [3.911, 0.792, 7.014], [8.727, 9.536, 7.525], [6.385, 2.448, 10.031], [3.847, 7.892, 8.08], [5.318, 6.319, 16.633], [3.892, 2.138, 6.056], [4.679, 3.568, 8.068], [0.535, 7.675, 8.414], [0.061, 2.708, 6.605], [8.249, 3.871, 12.348], [7.195, 4.681, 6.106], [7.486, 8.92, 6.694], [1.434, 8.998, 8.658], [0.747, 5.16, 5.594], [1.379, 7.091, 14.878], [3.81, 9.864, 6.233], [10.489, 7.014, 9.754], [7.686, 0.697, 11.342], [8.278, 8.005, 13.734], [3.086, 5.468, 13.354], [7.202, 4.192, 7.644], [10.064, 4.243, 6.256], [6.022, 8.664, 12.67], [5.298, 2.332, 14.196], [5.148, 2.332, 8.997], [7.341, 6.294, 6.045], [0.371, 0.977, 8.861], [3.717, 4.864, 14.709], [2.164, 0.164, 10.555], [2.702, 7.331, 5.722], [9.688, 4.899, 7.707], [8.979, 2.593, 8.681], [5.714, 4.137, 5.629], [1.401, 7.517, 11.933], [1.302, 0.992, 13.244], [8.315, 4.914, 9.951], [9.943, 1.676, 7.729], [3.554, 9.476, 12.568], [5.21, 1.019, 8.01], [5.126, 0.391, 11.308], [10.064, 0.821, 23.564], [2.94, 3.219, 11.992], [0.936, 9.665, 17.811], [1.314, 3.214, 21.548], [3.067, 4.632, 22.029], [1.314, 1.969, 23.136], [8.32, 7.214, 23.139], [1.389, 5.884, 19.289], [6.566, 4.633, 22.028], [10.243, 3.44, 17.791], [3.878, 2.471, 18.747], [8.41, 5.859, 19.406], [9.263, 1.066, 14.031], [1.632, 2.286, 14.941], [6.292, 2.358, 19.598], [8.326, 8.463, 21.556], [10.168, 7.151, 19.356], [1.316, 5.742, 21.748], [10.067, 9.878, 22.042], [1.318, 8.463, 21.556], [1.243, 0.429, 19.32], [10.426, 2.51, 16.007], [10.07, 8.51, 23.518], [3.066, 8.512, 23.512], [8.316, 1.967, 23.134], [3.064, 3.264, 23.504], [5.974, 1.294, 15.299], [1.73, 8.061, 16.577], [10.065, 3.263, 23.509], [4.815, 0.493, 21.745], [1.05, 4.869, 17.696], [8.641, 1.953, 18.036], [6.683, 10.319, 19.798], [3.064, 9.13, 15.458], [4.837, 4.11, 19.323], [4.752, 0.938, 19.459], [4.817, 5.746, 21.741], [10.008, 4.639, 19.897], [6.563, 3.263, 23.5], [3.085, 10.379, 19.921], [3.064, 9.88, 22.038], [6.51, 9.104, 18.046], [3.07, 6.069, 23.557], [2.49, 1.186, 16.436], [8.318, 0.49, 21.75], [0.776, 2.212, 18.924], [4.086, 6.172, 15.592], [3.081, 4.893, 19.944], [3.065, 0.823, 23.56], [7.765, 7.699, 18.719], [1.313, 0.491, 21.751], [4.813, 3.22, 21.545], [6.565, 9.881, 22.037], [7.849, 3.19, 15.485], [6.567, 6.07, 23.556], [5.064, 5.193, 17.764], [8.321, 3.214, 21.548], [8.318, 5.743, 21.745], [9.595, 8.748, 18.266], [8.022, 1.548, 19.81], [4.814, 1.969, 23.13], [4.819, 7.216, 23.135], [10.066, 6.068, 23.561], [10.067, 4.629, 22.033], [10.121, 7.863, 16.581], [1.317, 7.215, 23.14], [5.299, 7.842, 17.185], [6.568, 8.512, 23.509], [2.335, 7.209, 18.203], [4.817, 8.468, 21.553], [6.563, 0.823, 23.558], [4.044, 0.288, 15.85], [1.886, 4.432, 12.626], [5.008, 0.019, 17.678], [2.096, 8.399, 13.49], [6.028, 2.283, 12.749], [8.59, 4.837, 17.688], [2.67, 3.863, 15.413], [6.725, 6.059, 15.939], [3.062, 1.19, 11.868], [9.83, 7.248, 14.627], [3.355, 4.296, 10.274], [7.955, 4.891, 16.012], [9.261, 3.484, 13.943], [6.682, 4.944, 19.957], [9.865, 10.274, 19.845], [7.183, 6.328, 11.921], [8.246, 1.334, 15.9], [0.695, 3.628, 13.568], [0.252, 9.254, 13.874], [3.817, 1.542, 14.118], [8.074, 9.899, 17.167]]}, "structure_after_r2SCAN": {"cell_angstrom": [10.5, 10.5, 29.0], "elements": "O O O Si O O Si O O Si Si Si O O Si Si O Si O Si O Si Si Si O O Si O Si O O O Si Si O O Si O O Si O O Si O O O O O O O O O O Si O Si Si O O Si O O O O O O O O Si O O O O O O O Hf Hf Hf Hf Hf Hf O Hf O Hf O O O O Hf O Hf O O O Hf O O Hf O O O O O O Hf Hf O O O O Hf Hf O O O O O O O O O O Hf O O O O O Hf Hf Hf Hf O Hf O Hf O O O O O Hf Al O Sc O O O O Sc Sc Sc Al Sc O O O Sc O O O O", "tags": "10010000100000111011110111110010001010000100001011110011000110000111010121122221211111121222112222112211111121212121211121222121221122221212122111111111111111111111", "positions_angstrom": [[9.759, 5.975, 11.977], [1.394, 6.51, 7.694], [8.62, 4.161, 5.436], [0.557, 6.444, 11.105], [8.257, 10.079, 8.976], [5.277, 7.773, 5.908], [3.845, 8.242, 6.476], [9.301, 0.424, 6.874], [4.94, 8.434, 10.344], [4.896, 7.31, 9.187], [1.675, 0.043, 9.062], [8.517, 4.153, 8.564], [9.757, 8.275, 7.608], [2.667, 0.768, 8.025], [8.606, 10.034, 10.636], [6.393, 1.503, 11.328], [5.131, 3.926, 14.43], [6.628, 7.547, 6.762], [4.376, 5.905, 9.791], [10.391, 0.132, 13.112], [3.881, 2.35, 9.995], [7.44, 7.874, 12.387], [4.367, 3.67, 6.479], [4.924, 9.287, 11.697], [9.982, 10.309, 11.523], [1.495, 5.092, 10.927], [8.33, 5.234, 11.534], [9.244, 5.312, 14.817], [2.022, 5.938, 6.311], [6.277, 7.185, 8.329], [8.084, 8.571, 11.054], [3.202, 4.806, 6.344], [3.911, 0.792, 7.014], [8.727, 9.536, 7.525], [6.405, 2.454, 9.997], [3.847, 7.892, 8.08], [5.332, 6.318, 16.522], [3.892, 2.138, 6.056], [4.679, 3.568, 8.068], [0.535, 7.675, 8.414], [0.061, 2.708, 6.605], [8.272, 3.854, 12.31], [7.195, 4.681, 6.106], [7.486, 8.92, 6.694], [1.434, 8.998, 8.658], [0.747, 5.16, 5.594], [1.435, 7.04, 14.801], [3.81, 9.864, 6.233], [10.465, 7.013, 9.741], [7.747, 0.711, 11.322], [8.324, 8.022, 13.687], [3.166, 5.508, 13.199], [7.202, 4.192, 7.644], [10.064, 4.243, 6.256], [6.042, 8.67, 12.675], [5.349, 2.354, 14.12], [5.148, 2.332, 8.997], [7.341, 6.294, 6.045], [0.371, 0.977, 8.861], [3.791, 4.902, 14.558], [2.178, 0.15, 10.549], [2.702, 7.331, 5.722], [9.688, 4.899, 7.707], [8.979, 2.593, 8.681], [5.714, 4.137, 5.629], [1.409, 7.496, 11.9], [1.312, 1.018, 13.202], [8.314, 4.932, 9.94], [9.943, 1.676, 7.729], [3.597, 9.516, 12.562], [5.21, 1.019, 8.01], [5.185, 0.38, 11.26], [10.05, 0.796, 23.417], [2.952, 3.227, 11.98], [0.926, 9.644, 17.681], [1.301, 3.19, 21.402], [3.053, 4.607, 21.883], [1.301, 1.944, 22.989], [8.307, 7.189, 22.992], [1.384, 5.863, 19.163], [6.553, 4.608, 21.882], [10.208, 3.452, 17.664], [3.867, 2.441, 18.61], [8.398, 5.856, 19.291], [9.272, 1.012, 13.993], [1.676, 2.33, 14.85], [6.29, 2.325, 19.476], [8.312, 8.438, 21.41], [10.156, 7.127, 19.214], [1.302, 5.717, 21.602], [10.054, 9.853, 21.895], [1.304, 8.439, 21.409], [1.217, 0.41, 19.184], [10.476, 2.572, 15.891], [10.057, 8.485, 23.372], [3.052, 8.487, 23.365], [8.302, 1.942, 22.987], [3.05, 3.24, 23.358], [6.011, 1.309, 15.226], [1.736, 8.045, 16.486], [10.051, 3.238, 23.363], [4.802, 0.469, 21.599], [1.056, 4.841, 17.579], [8.589, 1.925, 17.875], [6.673, 10.285, 19.661], [3.075, 9.116, 15.388], [4.829, 4.084, 19.165], [4.74, 0.912, 19.317], [4.804, 5.721, 21.594], [9.991, 4.622, 19.766], [6.55, 3.238, 23.353], [3.067, 10.372, 19.781], [3.05, 9.855, 21.892], [6.499, 9.074, 17.923], [3.057, 6.044, 23.411], [2.519, 1.188, 16.324], [8.304, 0.465, 21.603], [0.671, 2.17, 18.81], [4.153, 6.219, 15.422], [3.085, 4.872, 19.802], [3.052, 0.799, 23.414], [7.757, 7.688, 18.607], [1.3, 0.467, 21.604], [4.8, 3.195, 21.399], [6.552, 9.856, 21.891], [7.854, 3.194, 15.405], [6.554, 6.045, 23.41], [5.055, 5.116, 17.571], [8.308, 3.19, 21.401], [8.305, 5.718, 21.599], [9.58, 8.717, 18.108], [8.013, 1.502, 19.657], [4.801, 1.945, 22.983], [4.805, 7.191, 22.989], [10.053, 6.043, 23.415], [10.054, 4.604, 21.887], [10.132, 7.821, 16.454], [1.304, 7.19, 22.994], [5.244, 7.801, 17.157], [6.555, 8.487, 23.363], [2.34, 7.198, 18.115], [4.803, 8.443, 21.407], [6.55, 0.798, 23.412], [4.053, 0.277, 15.723], [1.911, 4.465, 12.576], [5.016, 0.014, 17.537], [2.166, 8.359, 13.437], [6.083, 2.283, 12.69], [8.571, 4.834, 17.578], [2.73, 3.914, 15.259], [6.767, 6.122, 15.863], [3.095, 1.203, 11.827], [9.892, 7.201, 14.498], [3.377, 4.296, 10.268], [7.945, 4.901, 15.905], [9.3, 3.468, 13.9], [6.657, 4.932, 19.816], [9.844, 10.241, 19.702], [7.185, 6.319, 11.932], [8.168, 1.303, 15.796], [0.716, 3.663, 13.491], [0.338, 9.239, 13.844], [3.873, 1.565, 14.028], [8.054, 9.861, 17.025]]}, "run_times": ["melt and quench of 2 cells with the learned potential PET-MAD, 64 runs (164 atoms): 2,057 to 5,938 s each on 4 vCPUs (AMD EPYC, Intel Xeon).", "r²SCAN relaxation, 128 runs (164 atoms): 103 to 852 s each on 16 vCPUs (AMD EPYC, Intel Xeon).", "HSE06 single point, 4 runs (164 atoms): 403 to 654 s each on 16 vCPUs (AMD EPYC)."]}